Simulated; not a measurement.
{"formula": "TaCrRh6", "space_group": "P4/mmm", "property": "orbital make-up of the electronic states", "method": {"name": "r²SCAN, with Löwdin's projections of the states", "program": "our DFT code", "known_error": "In our tests on 61 crystals, our DFT code and VASP agreed within 0.05 eV on a centre and 1 point on a share nine times in ten, but another choice of orbitals often changes a share by 10 to 60% of itself, and typically moves a centre by 0.1 eV, or by 0.3 for an early metal's d and 0.7 for a metal's p."}, "notes": ["Our DFT code projects the states on free atoms' orbitals, made orthogonal by Löwdin's method, and our own script averages over energy, so counts and shares are approximate.", "A shell's centre is the mean energy of the middle 80% of its filled states, over all its element's atoms, and its marks are the means around their 10% and 90% points. Its count includes its share of the bonds, so a formally empty shell has one too.", "Energies are from the Fermi level, and states are counted down to −12 eV, or −17 for Ta 5d and Cr 3d. A shell may have gaps between its marks, so its centre is a mean and needn't be a level. Weight in a distant band can pull a mark far out, and the centre too.", "Densities of states are of both spins, and are converged to about 5%, except beside narrow peaks and in dips. Those at the Fermi level are averaged over about 0.1 eV, so beside a steep edge they take in its tail.", "The rest of the states lies in shells that aren't named, such as most elements' outer s, or in no orbital, as between the atoms. Most metals' empty p shells aren't projected on, so their neighbours' counts and shares take in part of that weight.", "These states are calculated without spin–orbit coupling, which would split Ta 5d.", "The remaining notes are on the crystal's structure and ground state.", "r²SCAN puts the magnetic metals Cr, Fe and Co too low in energy beside many of their compounds, so one that has been made can seem unstable, most of all where that element is among its competing phases.", "r²SCAN can give a metal moments that are too large, or that the real one lacks, and can choose the wrong order."], "values": {"filled_shells": {"Ta 5d": {"electrons_per_atom": 3.7, "centre_eV": -3.33, "lower_mark_eV": -5.5, "upper_mark_eV": -0.8}, "Cr 3d": {"electrons_per_atom": 4.9, "centre_eV": -2.15, "lower_mark_eV": -4.7, "upper_mark_eV": -0.4}, "Rh 4d": {"electrons_per_atom": 8.2, "centre_eV": -3.0, "lower_mark_eV": -5.2, "upper_mark_eV": -0.9}}, "states_at_the_fermi_level_per_eV_per_atom": 0.74, "mean_states_per_eV_per_atom_in_ranges_from_the_fermi_level": {"−1.5 to 0 eV": 1.21, "−0.3 to 0 eV": 0.8, "0 to 0.3 eV": 0.73, "0 to 1.5 eV": 0.66}, "shares_at_the_fermi_level_percent": {"Rh 4d": 66, "Cr 3d": 19, "Ta 5d": 6, "the rest": 10}, "states_at_the_fermi_level_per_eV_per_atom_of_its_element": {"Ta 5d": 0.34, "Cr 3d": 1.14, "Rh 4d": 0.65}}, "structure": {"cell": {"a": 5.422, "c": 3.819}, "sites": [["Ta", "1a", 0, 0, 0], ["Cr", "1c", 0.5, 0.5, 0], ["Rh", "2f", 0, 0.5, 0], ["Rh", "4k", 0.2525, 0.2525, 0.5]], "relaxed_in": "r²SCAN", "starting_structure": "a calculated one from the Alexandria database"}, "ground_state": {"method": "r²SCAN", "program": "our DFT code", "energy_above_hull_meV_per_atom": 33, "magnetic_order": "antiferromagnetic"}, "notes_on_the_results": {"notes": ["Within 1.5 eV of the Fermi level the density of states, per eV and atom and averaged over about 0.1 eV, is highest (1.57) at −1.25 eV. Within 1.5 eV of the Fermi level it is lowest (0.13) at +1.40 eV."]}, "run_times": {"this_property": ["Our DFT code, r²SCAN single point with density of states (16 atoms, 225 k-points, 1,377-point k-mesh for the density of states, spin-polarised): 66 s on 16 vCPUs (AMD EPYC)."]}}